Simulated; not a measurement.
{"formula": "La2FeIrSi4", "space_group": "Amm2", "property": "magnetic moments under pressure", "method": {"name": "r²SCAN, from cells of slightly less and more volume with the shape and atoms relaxed, at 0 K", "program": "dft", "known_error": "In our tests of r²SCAN on three strongly magnetic metals, the net moment's fall with pressure was within 12% of the measured one in two of them, but three times too small in YFe₂, and in 29 crystals whose d ln m/d ln V was 1 or more, another meta-GGA found no magnetic order in half, and typically differed by a factor of two in the rest."}, "notes": ["The values leave out spin–orbit coupling.", "The remaining notes are on the crystal's structure and ground state.", "r²SCAN puts the magnetic metals Cr, Fe and Co too low in energy beside many of their compounds, so one that has been made can seem unstable, most of all where that element is among its competing phases."], "caution": "The crystal's structure or ground state is in some doubt; see the notes after the results.", "values": {"log_moment_slope_with_log_volume": 3.88, "hydrostatic_bulk_modulus_GPa": 110}, "structure": {"cell": {"a": 4.078, "b": 4.237, "c": 17.31}, "sites": [["La", "2a", 0, 0, 0], ["La", "2b", 0.5, 0, 0.2067], ["Fe", "2a", 0, 0, 0.3521], ["Ir", "2b", 0.5, 0, 0.8535], ["Si", "2a", 0, 0, 0.6395], ["Si", "2a", 0, 0, 0.786], ["Si", "2b", 0.5, 0, 0.4184], ["Si", "2b", 0.5, 0, 0.5652]], "relaxed_in": "r²SCAN", "starting_structure": "a calculated one from the Open Quantum Materials Database"}, "ground_state": {"method": "r²SCAN", "program": "dft", "energy_above_hull_meV_per_atom": 30, "magnetic_order": "antiferromagnetic"}, "notes_on_the_results": {"notes": ["With 2% less and more volume (steps of 0.02 in ln V), and the shape and atoms relaxed, in the same magnetic order, the pressure changes by +2.31 and −2.08 GPa, which is a bulk modulus of 110 GPa. Each 1% of volume changes a by 0.28%, b by 0.34% and c by 0.39%.", "The integral of the spin density's size, which is 0.28 μB per atom, changes by −8.13% when squeezed and by +7.41% when stretched, so d ln m/d ln V is 3.88.", "The remaining notes are on the crystal's structure and ground state.", "Only some starts reach its moments, and DFT often gives such a metal moments that the real one lacks, so this one's may not be real."]}, "run_times": {"this_property": ["r²SCAN relaxation in a fixed cell, 6 runs (16 atoms, 288 k-points, spin-polarised): from 82 s (2 steps) to 2.5 min (4 steps) on 16 vCPUs (AMD EPYC), summing to 12 min."]}}